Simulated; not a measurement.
{"material": "ZrIr₂ on GaAs(110)", "family": "metallic compounds on III–V and II–VI semiconductors", "design": {"semiconductor": "GaAs", "face": "(110)", "contact": "ZrIr2"}, "name": "ZrIr₂ on GaAs(110)", "semiconductor": "GaAs", "semiconductor_face": "(110)", "contact": "ZrIr2", "contact_structure": "relaxed from COD 1522490", "contact_space_group": "Fd-3m", "spin": "none, so any magnetic order is left out", "terminating_element": null, "segregated_element": null, "method": "Periodic cells of alternating semiconductor and contact, each with two interfaces and its own orientation of the contact, which takes the strain. The learned potential PET-MAD chose each cell's endings and arrangement. Our DFT code then relaxed all but the semiconductor's middle in r²SCAN (PAW, 480 eV). A barrier joins r²SCAN's Fermi level to the bulk's HSE06 band edges through the electrostatic potential in that middle, with spin–orbit coupling in the valence edge. It and the interface energy are means of the cell's two interfaces. The interface energy is against the bulk semiconductor and the strained contact, whose strain energy is the learned potential's, at the chemical potentials given, which are in the middle of any range that is left free, and against the pure element for any added atoms. That with no reservoir has each cell at the potentials that favour it least, of those that the two crystals allow. A relaxation has settled once its forces are under 0.12 eV/Å and the next step promises under 0.03 eV, or once they are under 0.35 eV/Å and two steps have gained under 0.03 eV.", "check_against_measurements": {"summary": "This method failed its comparison with measurements on such contacts. Against 47 published barriers of cleanly laid contacts on III–V crystals, nearly all pure metals and two on an antimony-covered face, it was 0.30 eV off (root mean square), and 0.19 eV too low on average. The difference between two contacts on one crystal was 0.22 eV off, which is worse than the 0.17 eV of predicting none, though the difference between two semiconductors under one metal did beat that. These compounds, the ordered alloys and interface energies are unchecked. So these values are this method's, and aren't known to be a real contact's.", "properties": {}}, "notes": ["with one cell, the barrier is that of the arrangement found, and another search could give a different one", "arsenic's chemical potential is against its layers as r²SCAN relaxed them, which lie much further apart than in grey arsenic", "every interface is clean and at 0 K; the search lets the outer 3 to 4 Å of each crystal mix, which for a reactive metal can take up most or all of the contact, as that may be only 11 Å thick", "the search is short and can miss the lowest arrangement, and the barriers have no image lowering or band bending", "the k-mesh is shifted to leave out the zone's centre, so states at a band's very edge aren't sampled; a negative barrier means that the Fermi level lies in the band, and its size is rough", "VASP supplied the band edges' small steps from the k-mesh to the true extrema, and the spin–orbit shift"], "electron_barrier_eV": 0.41, "hole_barrier_eV": 0.82, "hse06_band_gap_eV": 1.23, "interface_energy_J_per_m2": 0.71, "interface_energy_with_no_reservoir_J_per_m2": 0.97, "values_are": "means over the cells", "cells_without_a_result": 0, "barrier_standard_error_eV": 0.14, "barrier_standard_error_is": "from the 0.14 eV by which such a contact's cells usually scatter", "chemical_potentials_against_the_elements_eV": {"Ga": -0.45, "As": -0.45, "Zr": -1.12, "Ir": -0.56}, "cells": [{"contact_face": "(110)", "contact_strains_percent": [-5.9, -5.9], "area_angstrom2": 68.2, "formula": "As41Ga41Ir38Zr21", "electron_barrier_eV": 0.41, "hole_barrier_eV": 0.82, "interface_energy_J_per_m2": 0.71, "rough_electron_barriers_at_the_semiconductors_upper_and_lower_faces_from_the_field_in_its_middle_eV": [0.47, 0.34], "k_mesh": [4, 4, 1], "largest_force_eV_per_angstrom": 0.085, "relaxation_settled": true, "thickest_mixed_layer_angstrom": 0.7, "contact_atoms": 59, "contact_atoms_over_3.6_angstrom_from_the_semiconductors": 35, "structure_from_the_learned_potential": {"lattice_angstrom": [[4.01, 5.671, 0.0], [-8.019, 5.671, 0.0], [-3.289, 0.076, 40.83]], "species": ["Ir", "Ir", "Ir", "Ir", "Zr", "Zr", "Ir", "Zr", "Zr", "Ir", "Ir", "Ir", "Ir", "Ir", "Ir", "Ir", "Ga", "Ga", "Zr", "As", "Ga", "As", "As", "As", "As", "As", "Ga", "Ga", "Ga", "Ga", "Ga", "Ga", "As", "As", "As", "Ga", "As", "Ga", "As", "Ga", "As", "Ga", "As", "Ga", "As", "Ga", "As", "Ga", "As", "Ga", "As", "Ga", "As", "Ga", "As", "Ga", "As", "Ga", "As", "Ga", "As", "Ga", "As", "Ga", "As", "Ga", "As", "Ga", "As", "Ga", "As", "Ga", "As", "Ga", "As", "Ga", "As", "As", "As", "As", "Ga", "Ga", "Ga", "Ga", "As", "Ga", "As", "Ga", "As", "Ga", "As", "As", "Ga", "Ga", "As", "Ga", "As", "Ir", "As", "Ir", "Ga", "Zr", "Zr", "Zr", "Zr", "Ir", "Ir", "Ir", "Ir", "Ir", "Ir", "Zr", "Zr", "Zr", "Zr", "Ir", "Ir", "Ir", "Ir", "Ir", "Ir", "Ir", "Ir", "Zr", "Zr", "Zr", "Zr", "Ir", "Ir", "Ir", "Ir", "Ir", "Ir", "Ir", "Ir", "Zr", "Zr", "Zr", "Zr", "Ir", "Ir"], "cartesian_positions_angstrom": [[-5.893, 7.187, -16.486], [-2.463, 8.539, -16.461], [1.569, 5.8, -16.484], [-1.925, 4.653, -16.365], [-3.763, 10.614, -15.389], [0.369, 7.972, -15.216], [1.831, 3.641, -15.188], [-0.575, 2.396, -15.123], [-4.539, 5.242, -14.96], [-1.97, 6.735, -14.68], [-4.311, 7.84, -14.342], [-0.003, 5.158, -14.371], [-6.716, 6.676, -13.764], [2.39, 6.015, -13.736], [-2.369, 4.185, -13.627], [-2.115, 9.236, -13.581], [-3.16, 6.648, -12.498], [-5.687, 8.608, -12.354], [-0.238, 7.113, -12.356], [-3.827, 10.616, -12.326], [-1.451, 2.303, -12.241], [0.18, 4.22, -12.096], [-4.287, 4.14, -12.028], [-5.917, 7.272, -10.103], [-2.039, 6.984, -10.122], [1.974, 7.098, -9.99], [-3.899, 11.485, -10.0], [-4.144, 5.604, -9.978], [0.001, 5.549, -9.936], [-2.035, 8.482, -8.047], [-5.939, 8.504, -8.012], [-2.032, 2.84, -7.996], [-3.974, 9.967, -8.062], [-4.044, 4.21, -8.003], [0.019, 4.18, -7.97], [-4.01, 5.671, -6.015], [-2.005, 7.088, -6.015], [0.0, 0.0, -6.015], [-6.015, 7.088, -6.015], [0.0, 5.671, -6.015], [-2.005, 1.418, -6.015], [-2.005, 8.506, -4.01], [-4.01, 4.253, -4.01], [2.005, 2.835, -4.01], [-4.01, 9.924, -4.01], [-2.005, 2.835, -4.01], [0.0, 4.253, -4.01], [-4.01, 5.671, -2.005], [-2.005, 7.088, -2.005], [0.0, 0.0, -2.005], [-6.015, 7.088, -2.005], [0.0, 5.671, -2.005], [-2.005, 1.418, -2.005], [-2.005, 8.506, 0.0], [-4.01, 4.253, 0.0], [2.005, 2.835, 0.0], [-4.01, 9.924, 0.0], [-2.005, 2.835, 0.0], [0.0, 4.253, 0.0], [-4.01, 5.671, 2.005], [-2.005, 7.088, 2.005], [0.0, 0.0, 2.005], [-6.015, 7.088, 2.005], [0.0, 5.671, 2.005], [-2.005, 1.418, 2.005], [-2.005, 8.506, 4.01], [-4.01, 4.253, 4.01], [2.005, 2.835, 4.01], [-4.01, 9.924, 4.01], [-2.005, 2.835, 4.01], [0.0, 4.253, 4.01], [-4.01, 5.671, 6.015], [-2.005, 7.088, 6.015], [0.0, 0.0, 6.015], [-6.015, 7.088, 6.015], [0.0, 5.671, 6.015], [-2.005, 1.418, 6.015], [0.018, 4.241, 7.981], [-4.014, 4.273, 8.053], [-4.026, 9.908, 8.074], [-1.984, 2.856, 7.966], [-2.021, 8.545, 7.976], [-6.024, 8.454, 8.082], [-0.005, 5.794, 9.844], [2.096, 7.009, 9.893], [-4.032, 5.73, 10.054], [-2.018, 7.137, 9.966], [-3.94, 11.2, 10.181], [-6.066, 7.108, 10.211], [-1.963, 2.952, 11.654], [-0.067, 4.538, 11.899], [-3.961, 4.259, 12.056], [-1.879, 8.404, 12.049], [-6.213, 8.512, 12.317], [-3.984, 9.741, 12.374], [-1.382, 6.172, 13.362], [2.424, 7.009, 13.544], [-3.474, 5.184, 14.258], [-5.439, 6.606, 14.421], [0.59, 2.327, 14.474], [-1.463, 3.805, 14.709], [1.02, 5.057, 14.722], [0.04, 8.213, 14.755], [-3.059, 7.996, 14.808], [-3.885, 10.941, 14.888], [-1.384, 5.845, 16.014], [-5.372, 8.524, 16.065], [-5.491, 4.818, 16.128], [-1.521, 1.86, 16.15], [-1.441, 8.131, 17.05], [2.476, 5.182, 17.074], [0.029, 3.864, 17.48], [-2.97, 3.805, 17.499], [-3.954, 6.714, 17.547], [-7.004, 6.626, 17.574], [-3.458, 9.526, 17.663], [0.523, 6.664, 17.672], [-5.298, 4.326, 18.899], [-1.298, 1.513, 18.85], [-1.67, 6.096, 18.791], [-5.629, 8.924, 18.85], [-5.456, 6.627, 19.912], [-1.439, 3.824, 19.925], [0.096, 8.094, 20.227], [-3.949, 10.915, 20.24], [1.017, 5.194, 20.192], [-2.966, 8.04, 20.252], [-3.458, 5.217, 20.583], [0.558, 2.368, 20.541], [-5.23, 8.632, 21.608], [-1.248, 5.946, 21.563], [-5.688, 4.61, 21.633], [-1.668, 1.757, 21.608], [2.458, 5.161, 22.76], [-1.475, 8.123, 22.933], [-3.922, 6.689, 22.968], [0.017, 3.799, 22.837], [-3.034, 3.781, 22.979], [-7.009, 6.595, 22.973], [-3.501, 9.553, 23.47], [0.537, 6.68, 23.373]]}, "structure_relaxed_in_r2scan": {"lattice_angstrom": [[4.01, 5.671, 0.0], [-8.019, 5.671, 0.0], [-3.268, 0.087, 40.952]], "species": ["Ir", "Ir", "Ir", "Ir", "Zr", "Zr", "Ir", "Zr", "Zr", "Ir", "Ir", "Ir", "Ir", "Ir", "Ir", "Ir", "Ga", "Ga", "Zr", "As", "Ga", "As", "As", "As", "As", "As", "Ga", "Ga", "Ga", "Ga", "Ga", "Ga", "As", "As", "As", "Ga", "As", "Ga", "As", "Ga", "As", "Ga", "As", "Ga", "As", "Ga", "As", "Ga", "As", "Ga", "As", "Ga", "As", "Ga", "As", "Ga", "As", "Ga", "As", "Ga", "As", "Ga", "As", "Ga", "As", "Ga", "As", "Ga", "As", "Ga", "As", "Ga", "As", "Ga", "As", "Ga", "As", "As", "As", "As", "Ga", "Ga", "Ga", "Ga", "As", "Ga", "As", "Ga", "As", "Ga", "As", "As", "Ga", "Ga", "As", "Ga", "As", "Ir", "As", "Ir", "Ga", "Zr", "Zr", "Zr", "Zr", "Ir", "Ir", "Ir", "Ir", "Ir", "Ir", "Zr", "Zr", "Zr", "Zr", "Ir", "Ir", "Ir", "Ir", "Ir", "Ir", "Ir", "Ir", "Zr", "Zr", "Zr", "Zr", "Ir", "Ir", "Ir", "Ir", "Ir", "Ir", "Ir", "Ir", "Zr", "Zr", "Zr", "Zr", "Ir", "Ir"], "cartesian_positions_angstrom": [[-5.891, 7.22, -16.527], [-2.493, 8.535, -16.432], [1.558, 5.804, -16.477], [-1.904, 4.599, -16.393], [-3.763, 10.63, -15.397], [0.348, 7.973, -15.242], [1.848, 3.643, -15.173], [-0.559, 2.344, -15.113], [-4.562, 5.235, -14.94], [-1.987, 6.679, -14.706], [-4.333, 7.818, -14.342], [-0.037, 5.124, -14.37], [-6.755, 6.63, -13.69], [2.351, 6.024, -13.719], [-2.411, 4.128, -13.633], [-2.12, 9.213, -13.551], [-3.169, 6.644, -12.517], [-5.732, 8.706, -12.412], [-0.277, 7.143, -12.381], [-3.879, 10.535, -12.284], [-1.467, 2.28, -12.191], [0.094, 4.225, -12.05], [-4.291, 4.144, -11.99], [-5.929, 7.284, -10.127], [-2.019, 6.994, -10.098], [1.962, 7.056, -9.971], [-3.891, 11.463, -10.009], [-4.132, 5.632, -9.974], [-0.032, 5.534, -9.902], [-2.025, 8.481, -8.052], [-5.936, 8.502, -8.032], [-2.038, 2.83, -8.008], [-3.967, 9.97, -8.043], [-4.037, 4.225, -7.992], [0.019, 4.166, -7.946], [-4.01, 5.671, -6.015], [-2.005, 7.088, -6.015], [0.0, 0.0, -6.015], [-6.015, 7.088, -6.015], [0.0, 5.671, -6.015], [-2.005, 1.418, -6.015], [-2.005, 8.506, -4.01], [-4.01, 4.253, -4.01], [2.005, 2.835, -4.01], [-4.01, 9.924, -4.01], [-2.005, 2.835, -4.01], [0.0, 4.253, -4.01], [-4.01, 5.671, -2.005], [-2.005, 7.088, -2.005], [0.0, 0.0, -2.005], [-6.015, 7.088, -2.005], [0.0, 5.671, -2.005], [-2.005, 1.418, -2.005], [-2.005, 8.506, 0.0], [-4.01, 4.253, 0.0], [2.005, 2.835, 0.0], [-4.01, 9.924, 0.0], [-2.005, 2.835, 0.0], [0.0, 4.253, 0.0], [-4.01, 5.671, 2.005], [-2.005, 7.088, 2.005], [0.0, 0.0, 2.005], [-6.015, 7.088, 2.005], [0.0, 5.671, 2.005], [-2.005, 1.418, 2.005], [-2.005, 8.506, 4.01], [-4.01, 4.253, 4.01], [2.005, 2.835, 4.01], [-4.01, 9.924, 4.01], [-2.005, 2.835, 4.01], [0.0, 4.253, 4.01], [-4.01, 5.671, 6.015], [-2.005, 7.088, 6.015], [0.0, 0.0, 6.015], [-6.015, 7.088, 6.015], [0.0, 5.671, 6.015], [-2.005, 1.418, 6.015], [0.026, 4.257, 7.98], [-4.004, 4.272, 8.03], [-4.021, 9.923, 8.059], [-1.971, 2.861, 7.962], [-2.02, 8.557, 7.967], [-6.019, 8.465, 8.072], [-0.008, 5.83, 9.834], [2.122, 7.006, 9.863], [-4.017, 5.724, 10.031], [-2.032, 7.164, 9.946], [-3.915, 11.201, 10.185], [-6.044, 7.121, 10.172], [-1.906, 2.956, 11.626], [-0.06, 4.562, 11.862], [-3.945, 4.201, 11.964], [-1.888, 8.362, 12.084], [-6.174, 8.593, 12.217], [-3.95, 9.76, 12.391], [-1.41, 6.137, 13.366], [2.438, 7.004, 13.524], [-3.509, 5.128, 14.166], [-5.465, 6.606, 14.248], [0.589, 2.413, 14.318], [-1.486, 3.803, 14.825], [0.988, 5.074, 14.687], [0.044, 8.217, 14.723], [-3.111, 7.954, 14.896], [-3.837, 11.018, 14.949], [-1.458, 5.897, 16.036], [-5.531, 8.192, 16.212], [-5.381, 5.085, 16.202], [-1.517, 1.762, 16.132], [-1.306, 8.248, 16.974], [2.384, 5.024, 16.983], [0.024, 3.788, 17.442], [-2.946, 3.807, 17.498], [-3.919, 6.714, 17.836], [-7.034, 6.571, 17.845], [-3.457, 9.487, 17.377], [0.522, 6.62, 17.707], [-5.472, 4.295, 18.997], [-1.344, 1.463, 18.896], [-1.619, 6.156, 18.893], [-5.444, 8.976, 19.0], [-5.475, 6.629, 20.056], [-1.47, 3.814, 19.894], [0.093, 8.101, 20.309], [-4.02, 10.886, 20.426], [0.975, 5.189, 20.233], [-2.93, 8.045, 20.466], [-3.481, 5.18, 20.643], [0.554, 2.428, 20.575], [-5.274, 8.599, 21.775], [-1.268, 5.851, 21.688], [-5.691, 4.613, 21.745], [-1.654, 1.753, 21.665], [2.49, 5.177, 22.847], [-1.478, 8.086, 22.957], [-3.938, 6.669, 23.117], [0.037, 3.798, 22.925], [-3.014, 3.777, 23.106], [-7.002, 6.595, 23.084], [-3.485, 9.539, 23.582], [0.551, 6.693, 23.462]]}}], "notes_on_the_results": {"notes": ["the search could add or remove atoms at the chemical potentials given, as if from a reservoir, and the interface energy includes what that gained; had the two crystals been their only source, with pure elements left over, the same cells would give 0.97 J/m², or less if those elements reacted in turn", "the calculated gap is 0.2 to 0.4 eV narrower than the measured one"]}, "run_times": ["structure search with the learned potential PET-MAD (141 atoms): 710 s on 16 vCPUs (AMD EPYC).", "r²SCAN relaxation in our DFT code (141 atoms): 359 s on 16 vCPUs (AMD EPYC).", "r²SCAN single point in our DFT code (141 atoms): 422 s on 60 vCPUs (AMD EPYC)."]}